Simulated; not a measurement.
{"formula": "C14H14Cl2N4Zn", "space_group": "P2_1", "property": "point defect", "of": {"defect": "Cl vacancy", "site": ["Cl", "2a", 0.0778, 0.1775, 0.3696]}, "method": {"name": "DD-RSH-CAM supercell at one k-point, with the atoms held where r²SCAN+rVV10 left them after a search in PBEsol, and corrected for its size", "program": "VASP 6.6.1, with our DFT code for the band gap and the permittivities, and pydefect 0.10.1 for the correction", "known_error": "Seven anion vacancies' levels were 0.2 eV from measured ones on average."}, "notes": ["Charges from +3 to −1 were calculated, in a supercell of 140 atoms whose images lie 11.0 Å apart. There, at one mean-value k-point, away from Γ, VASP relaxed 16 defect structures with PBEsol, and then, with r²SCAN+rVV10, the best at each charge that the defect held. A relaxation stops, often at its first step in the second functional, once it is predicted to gain under 4 meV more in the first or 8 meV in the second, and that gain is counted. One that runs out of steps may have up to 50 meV left. The size correction (after Kumagai and Oba) uses a static permittivity of 3.5 to 4.1 by axis. Of two sites it is on the one that is lowest at a charge of +1, by 0.15 eV in PBEsol. Its other charges were started only there, and on another site its levels may differ.", "Only the nearest neighbours are listed, so longer bonds may be left out.", "The remaining notes are on the crystal's structure and ground state.", "The gap in r²SCAN+rVV10 is typically 20 to 30% too narrow, by our tests."], "structure": {"cell": {"a": 7.494, "b": 10.89, "c": 8.915, "beta": 96.53}, "sites": [["Zn", "2a", 0.1918, -0.0004, 0.2996], ["C", "2a", 0.0547, 0.279, 0.7532], ["C", "2a", 0.1445, 0.4775, 0.231], ["C", "2a", 0.1459, 0.5524, 0.9638], ["C", "2a", 0.1966, 0.489, 0.3849], ["C", "2a", 0.1981, 0.2351, 0.8521], ["C", "2a", 0.2101, 0.5586, 0.1296], ["C", "2a", 0.2469, 0.3323, 0.9476], ["C", "2a", 0.2565, 0.9563, 0.6284], ["C", "2a", 0.3122, 0.5824, 0.439], ["C", "2a", 0.3273, 0.6519, 0.1844], ["C", "2a", 0.3567, 0.8917, 0.7437], ["C", "2a", 0.3773, 0.6649, 0.3389], ["C", "2a", 0.4642, 0.814, 0.6701], ["C", "2a", 0.4993, 0.7681, 0.3993], ["N", "2a", 0.0173, 0.3952, 0.7871], ["N", "2a", 0.1361, 0.4266, 0.9069], ["N", "2a", 0.2977, 0.9198, 0.4933], ["N", "2a", 0.4265, 0.8333, 0.521], ["H", "2a", 0.0234, 0.7336, 0.3399], ["H", "2a", 0.0103, 0.5907, 0.9422], ["H", "2a", 0.0536, 0.404, 0.1908], ["H", "2a", 0.1459, 0.4246, 0.4624], ["H", "2a", 0.1576, 0.0275, 0.6334], ["H", "2a", 0.2329, 0.6058, 0.898], ["H", "2a", 0.2588, 0.1453, 0.8568], ["H", "2a", 0.3498, 0.5916, 0.5597], ["H", "2a", 0.353, 0.9025, 0.8636], ["H", "2a", 0.3508, 0.3415, 0.0406], ["H", "2a", 0.3772, 0.7167, 0.1064], ["H", "2a", 0.3694, 0.2335, 0.5529], ["H", "2a", 0.4352, 0.2473, 0.2887], ["H", "2a", 0.4805, 0.3343, 0.689], ["Cl", "2a", 0.0778, 0.1775, 0.3696], ["Cl", "2a", 0.3943, 0.0206, 0.1349]], "relaxed_in": "r²SCAN+rVV10", "starting_structure": "a measured one from the Crystallography Open Database"}, "values": {"host_band_gap_eV": 7.0, "stable_charges": [1, 0, -1], "transition_levels": [{"charges": "+1/0", "above_valence_band_eV": 4.39, "below_conduction_band_eV": 2.61}, {"charges": "0/-1", "above_valence_band_eV": 5.4, "below_conduction_band_eV": 1.59}]}, "ground_state": {"method": "r²SCAN+rVV10", "program": "our DFT code", "energy_above_hull_meV_per_atom": 222, "magnetic_order": "none"}, "notes_on_the_results": {"notes": ["VASP then ran DD-RSH-CAM on three of the defect's structures and on the perfect cell, with the atoms held. Those are the states that were stable in r²SCAN or might become so, and the hybrid hasn't tested any other charge. The valence-band top is the perfect cell's highest level, moved by r²SCAN's step from its k-point to the true top, and the gap of 7.0 eV is DD-RSH-CAM's by our DFT code. DD-RSH-CAM's share of exact exchange falls from 100% at short range to 35% at long range, which is the inverse of the crystal's electronic permittivity, and is half way between at 0.4 Å.", "As the Fermi level rises through the gap, the defect's charge goes from +1 to 0, then −1. (+1/0) lies 4.39 eV above the valence-band top and 2.61 eV below the conduction-band bottom. (0/−1) lies 5.40 eV above the valence-band top and 1.59 eV below the conduction-band bottom.", "Counting from the valence-band top, the study from r²SCAN+rVV10's energies, in HSE06's gap of 5.3 eV, has (+1/0) at 3.31 eV; (0/−1) at 4.12 eV. That puts (+1/0) 1.97 eV and (0/−1) 1.16 eV below HSE06's conduction-band bottom.", "At a charge of +1, its nearest Zn (at first 2.24 Å away) moves about 0.65 Å outwards, and its nearest H (at first 2.65 Å away) moves about 0.05 Å outwards. At a charge of 0, with one unpaired electron and 63% of the atoms' spin on one Zn, its nearest Zn (at first 2.24 Å away) moves about 0.3 Å inwards, and its nearest H (at first 2.65 Å away) moves about 0.05 Å inwards. At a charge of −1, one H atom nearby moves 2.6 Å, into the empty site, and then has 1 Zn at 1.57 Å."]}, "run_times": {"this_property": ["Our DFT code, r²SCAN DFPT permittivity and Born charges with their ground state (70 atoms, 16 k-points, further k-points of its own for the field's response): 87 s on 16 vCPUs (Intel Xeon).", "Our DFT code, RPA@r²SCAN dielectric matrix at one q-point with its ground state (70 atoms, 2 k-points, 3,015 empty bands, 100 eV screening cutoff): 5.5 min on 16 vCPUs (Intel Xeon).", "Our DFT code, DD-RSH-CAM single point (70 atoms, 8 k-points): 1.9 min on 32 vCPUs (AMD EPYC).", "Our DFT code, DD-RSH-CAM's screened stand-in single point with band energies (70 atoms, 8 k-points, bands at 2 k-points): 3.3 min on 32 vCPUs (AMD EPYC).", "Our DFT code, r²SCAN single point, 2 runs (70 atoms): 16 s (16 k-points) and 32 s (60 k-points) on 16 vCPUs (AMD EPYC).", "Our DFT code, r²SCAN single point with band energies, 3 runs (70 atoms, 16 k-points): from 22 s (bands at 17 k-points) to 91 s (bands at 68 k-points) on 16 vCPUs (AMD EPYC), summing to 2.5 min.", "Our DFT code, HSE06 single point with band energies (70 atoms, 8 k-points, bands at 2 k-points): 3.0 min on 32 vCPUs (Intel Xeon).", "Our DFT code, r²SCAN single point with band energies (70 atoms, 36 k-points, bands at 4 k-points): 28 s on 16 vCPUs (Intel Xeon).", "Our DFT code, r²SCAN DFPT Γ-point phonons, permittivity and Born charges with their ground state (70 atoms, 16 k-points, further k-points of its own for the field's response): 6.4 min on 16 vCPUs (Intel Xeon).", "pydefect, finite-size charge corrections, 17 runs: 1 to 4 s each on 4 vCPUs, summing to 38 s.", "Its runs, timed or not, include those on the perfect crystal, and the semilocal search for the defect's structures."]}}